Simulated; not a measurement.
{"formula": "Nb7Ru6B8", "space_group": "P6/m", "property": "surface energy and work function", "of": {"face": "(1 1 -2 0)", "termination": "Nb, with NbB at 0.40 Å beneath it as cut"}, "method": {"name": "r²SCAN on a slab", "program": "dft", "known_error": "In our r²SCAN tests, work functions were 0.2 eV too low on average and up to 0.7 (37 faces of 16 crystals), and five elements' mean surface energies within 21% of measurement; compounds' are untested."}, "notes": ["The surface stress is rough: in our test on one face of a metal, it went from 0.8 to 1.9 N/m with the mesh and the thickness.", "The cut breaks 23.3 Nb–Ru (2.75 to 2.85 Å), 19.4 Nb–B (2.37 to 2.67 Å), 11.7 Nb–Nb (3.14 Å), 7.8 Ru–B (2.51 Å) and 3.9 Ru–Ru (2.82 Å) bonds per nm², for the two new faces together.", "The slab is bare and stoichiometric. A learned potential (PET-OMat) chose its cut and starting positions, from which r²SCAN relaxed it. A reconstruction may have been missed, and no other thickness was tried."], "structure": {"cell": {"a": 9.548, "c": 3.111}, "sites": [["Nb", "1a", 0, 0, 0], ["Nb", "6j", 0.0863, 0.3629, 0], ["Ru", "6k", 0.1543, 0.6404, 0.5], ["B", "2c", "1/3", "2/3", 0], ["B", "6k", 0.0653, 0.8467, 0.5]], "relaxed_in": "r²SCAN", "starting_structure": "a calculated one from the Materials Project", "slab": {"atoms": 63, "thickness_A": 14.3, "surface_cell": {"a": 3.11, "b": 16.54, "gamma": 90.0}}}, "values": {"surface_energy_J_per_m2": 3.16, "work_function_eV": 4.5, "tensile_surface_stress_averaged_over_directions_N_per_m": 2.9, "outer_atoms_move_out_from_slab_middle_A": {"Nb": -0.12}}, "ground_state": {"method": "r²SCAN", "program": "dft", "energy_above_hull_meV_per_atom": 0, "magnetic_order": "none"}, "notes_on_the_results": {"notes": ["Another cut of this face gives 3.47 J/m²."]}, "run_times": {"this_property": ["The learned potential PET-OMat, first guess at the structure, which DFT may not use (21 atoms): 10 s on 4 vCPUs (AMD EPYC).", "The learned potential PET-OMat, screening and relaxations of candidate slabs, 5 runs: from 56 s (at most 112 atoms, 1 face) to 2.4 min (at most 112 atoms, 10 faces) on 16 vCPUs, summing to 7.4 min.", "r²SCAN relaxation in a fixed cell (42 atoms, 48 k-points, cell with vacuum, 7 steps): 4 s on one H100 GPU.", "r²SCAN relaxation in a fixed cell (63 atoms, 36 k-points, cell with vacuum, 7 steps): 1.8 min on 16 vCPUs (Intel Xeon).", "r²SCAN single point, 2 runs: 2.5 min (21 atoms, 864 k-points) and 4.1 min (42 atoms, 108 k-points, cell with vacuum) on 4 vCPUs.", "r²SCAN single point (63 atoms, 72 k-points, cell with vacuum): 97 s on 16 vCPUs (AMD EPYC).", "r²SCAN single point, 2 runs (21 atoms): 3 s (1,134 k-points) and 4 s (1,008 k-points) on one H100 GPU.", "r²SCAN relaxation in a fixed cell, 2 runs (cell with vacuum, 6 steps): 73 s (63 atoms, 36 k-points) and 3.1 min (84 atoms, 24 k-points) on 16 vCPUs (AMD EPYC).", "r²SCAN single point, 2 runs (cell with vacuum): 81 s (63 atoms, 72 k-points) and 2.3 min (84 atoms, 54 k-points) on 16 vCPUs (AMD EPYC).", "Together these used 5.4 vCPU-hours and 11 s of an H100.", "These runs were for 4 cuts of its faces together."]}}